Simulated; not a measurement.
{"formula": "Pd2Cu2Ag2Au", "space_group": "C2/m", "property": "electric field gradients and quadrupole couplings", "method": {"name": "r²SCAN", "program": "our DFT code", "known_error": "These runs use's own PAW data, which differ from the ground state's."}, "notes": ["The gradients are for atoms at rest. Vzz is the tensor's principal value of largest size. A coupling is the size of eQVzz/h, for the isotope's tabulated quadrupole moment Q (Stone, IAEA, INDC(NDS)-0833, 2021).", "Spin–orbit coupling is left out, which can move the gradients at and beside Au. In our tests it moved some heavy elements' by next to nothing, and Bi's in Bi₂Se₃ by over half."], "caution": "Some of these results are doubtful; see the notes after them.", "structure": {"cell": {"a": 8.619, "b": 3.964, "c": 6.255, "beta": 100.22}, "sites": [["Pd", "4i", 0.1441, 0, 0.4284], ["Cu", "4i", 0.2866, 0, 0.8504], ["Ag", "4i", 0.4221, 0, 0.2775], ["Au", "2a", 0, 0, 0]], "relaxed_in": "r²SCAN", "starting_structure": "a calculated one from the Alexandria database"}, "values": {"sites": {"Pd": {"Vzz_1e21_V_per_m2": -1.6, "asymmetry": 0.01, "isotope": "105Pd", "quadrupole_coupling_size_MHz": 25.6, "highest_NQR_line_MHz": 7.67}, "Cu": {"Vzz_1e21_V_per_m2": -0.28, "asymmetry": 0.35, "isotope": "63Cu", "quadrupole_coupling_size_MHz": 1.51, "highest_NQR_line_MHz": 0.772}, "Ag": {"Vzz_1e21_V_per_m2": 2.79, "asymmetry": 0.1}, "Au": {"Vzz_1e21_V_per_m2": -8.75, "asymmetry": 0.13, "Vzz_axis": "towards a neighbouring Pd", "isotope": "197Au", "quadrupole_coupling_size_MHz": 116, "highest_NQR_line_MHz": 58.0}}}, "ground_state": {"method": "r²SCAN", "program": "our DFT code", "energy_above_hull_meV_per_atom": 70, "magnetic_order": "none"}, "notes_on_the_results": {"notes": ["By Löwdin's projections in our DFT code, Au's d orbitals hold 9.77 electrons, and dxy + dx²−y² − (dxz + dyz)/2 − dz² is +0.01, with z along the axis of Vzz. These counts move charge from anions to cations, so they compare only between sites with like neighbours, and to about 0.03 electron. A positive imbalance makes Vzz more positive, but uneven p orbitals, which aren't counted, often outweigh it.", "The gradient at Pd is what is left of large parts that cancel. In our repeats of gradients over 0.3 × 10²¹ V/m² that passed our other checks, our DFT code's and VASP's sizes differed by over a quarter at 3 of 36 sites of Pd.", "The gradient at Au is less sure than the known error says. Those of linear gold(I) were 11 to 38% too small, and those of square-planar gold(III) up to 1.9 mm/s off, most of all where the measured one is near zero.", "At Pd, Cu and Ag, a coarser mesh of k-points may change the gradient by up to a quarter, or by 0.04 × 10²¹ V/m² where it is small."]}, "run_times": {"this_property": ["Our DFT code, r²SCAN single point with electric field gradients (7 atoms, 4,032 k-points): 30 s on 16 vCPUs (Intel Xeon).", "Our DFT code, r²SCAN single point with electric field gradients on a coarser k-mesh as a check (7 atoms, 1,920 k-points): 2.4 min on 4 vCPUs (Intel Xeon).", "Our DFT code, r²SCAN single point (7 atoms, 864 k-points): 21 s on 16 vCPUs (Intel Xeon).", "Together these used 23 vCPU-minutes."]}}